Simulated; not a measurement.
{"formula": "Sc4PSe2S", "space_group": "P2/m", "property": "surface energy and work function", "of": {"face": "(1 1 1)", "termination": "Sc4PSe2S, with Sc4PSe2S at 2.68 Å beneath it as cut"}, "method": {"name": "r²SCAN on a slab", "program": "dft", "known_error": "In our r²SCAN tests, work functions were 0.2 eV too low on average and up to 0.7 (37 faces of 16 crystals), and five elements' mean surface energies within 21% of measurement; compounds' are untested."}, "notes": ["The surface stress is rough: in our test on one face of a metal, it went from 0.8 to 1.9 N/m with the mesh and the thickness.", "The cut breaks 6.9 Sc–Sc (3.52 to 3.59 Å), 6.9 Sc–Se (2.77 to 2.79 Å), 3.5 Sc–P (2.58 Å) and 3.5 Sc–S (2.61 Å) bonds per nm², for the two new faces together.", "The slab is bare and stoichiometric. A learned potential (PET-OMat) chose its cut and starting positions, from which r²SCAN relaxed it. A reconstruction may have been missed, and no other thickness was tried."], "values": {"surface_energy_J_per_m2": 0.66, "work_function_eV": 3.05, "tensile_surface_stress_averaged_over_directions_N_per_m": 1.8, "outer_atoms_move_out_from_slab_middle_A": {"Sc": {"least": -0.26, "greatest": -0.12}, "Se": 0.16, "P": 0.14, "S": 0.08}}, "structure": {"cell": {"a": 6.537, "b": 3.772, "c": 6.634, "beta": 109.18}, "sites": [["Sc", "2m", 0.2538, 0, 0.7759], ["Sc", "2n", 0.237, 0.5, 0.2243], ["P", "1a", 0, 0, 0], ["Se", "1f", 0, 0.5, 0.5], ["Se", "1g", 0.5, 0, 0.5], ["S", "1e", 0.5, 0.5, 0]], "relaxed_in": "r²SCAN", "starting_structure": "a calculated one from the Alexandria database", "slab": {"atoms": 32, "thickness_A": 10.7, "surface_cell": {"a": 7.55, "b": 7.63, "gamma": 90.0}}}, "ground_state": {"method": "r²SCAN", "program": "dft", "energy_above_hull_meV_per_atom": 16, "magnetic_order": "none"}, "run_times": {"this_property": ["The learned potential PET-OMat, first guess at the structure, which DFT may not use (8 atoms): 12 s on 4 vCPUs (AMD EPYC).", "The learned potential PET-OMat, screening and relaxations of candidate slabs, 3 runs (at most 112 atoms): from 37 s (1 face) to 2.9 min (13 faces) on 16 vCPUs, summing to 4.2 min.", "r²SCAN relaxation in a fixed cell, 3 runs (cell with vacuum): from 27 s (24 atoms, 50 k-points, 5 steps) to 58 s (32 atoms, 25 k-points, 5 steps) on 16 vCPUs, summing to 2.2 min.", "r²SCAN single point, 6 runs: from 12 s (8 atoms, 1,560 k-points) to 1.7 min (32 atoms, 64 k-points, cell with vacuum) on 16 vCPUs, summing to 6.2 min.", "Together these used 3.4 vCPU-hours.", "These runs were for 3 cuts of its faces together."]}}